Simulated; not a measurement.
{"film": "Rh", "face": "Rh(100)", "precursor": "[RhCl(CO)2]2", "co_reactants": ["H2"], "about": "A calculated cycle of thermal atomic layer deposition (ALD), in growth on one face of the film itself, so it says nothing of nucleation on another material. Its values are calculated, and use a measurement only where they say so. The precursor and the process may never have been tried, and volatility wasn't calculated. * marks an adsorbed species, (g) a gas and (s) a solid. Formulas show which atoms are joined, and no multiple bonds.", "caveat": "In rev-vdW-DF2's tests of this slab with Cl, CO and an adatom, a finer k-mesh than the energies' moved an energy of adsorption by up to 0.01 eV (0.6%), a wider cell (where the site was the same) by 0.007 eV (0.4%), and more held layers by 0.02 eV (1.1%), where the percentages are of those energies' mean size.", "series": ["Thermal ALD on Rh(100) with H2, in which the metal's precursor changes", "Thermal ALD on Rh(100) from [RhCl(CO)2]2, in which the co-reactant changes", "Thermal ALD from [RhCl(CO)2]2 and H2, in which the film or its face changes"], "conditions": "[RhCl(CO)2]2 at 10 Pa for 2 s, then H2 at 100 Pa for 10 s, each followed by 5 s in vacuum. Single RhCl(CO)2 units are in equilibrium with larger molecules, which are taken to land as such units with no barrier.", "method": {"slab": "The slab was cut from the crystal at rev-vdW-DF2's lattice (a = 3.811 Å), and is 7.6 Å thick, with its lowest 60% of atoms held. In rev-vdW-DF2 its surface energy is 14% above that of the lowest face that was tried, (111).", "dft": "Plane-wave PAW DFT in our DFT code. Each adsorbed fragment and each step was calculated alone on a slab about 11 to 14 Å wide. Learned potentials proposed poses and paths, and rev-vdW-DF2 gave the structures and the adsorbates' harmonic vibrations. r²SCAN+rVV10, optB88-vdW and RPBE are single points on those. optB88-vdW is close kin to rev-vdW-DF2, so their agreement shows little. RPBE has no dispersion, and can leave a molecule unbound on those structures, which acts as a false barrier to its landing, so its kinetics means little for bulky precursors.", "network": "The steps were listed by rule: the loss of each ligand, the scissions of small fragments, chosen transfers of H and of ligands, and the ways to volatile products. A step outside that list may be faster. A metal complex or silane that any of our cycles doses is taken only in the pose in which it lands, even where a step makes it on the face. Some have a form that is lower by 0.2 to about 2 eV, so such a step can be far too slow. No step here joins C* to C2*, which can matter. ", "rates": "Harmonic transition-state theory, on the adsorbates' own modes less a saddle's lowest, with those under 50 cm⁻¹ raised to that, and ideal gases with their full entropy. There's no tunnelling, and equivalent paths count once. Diffusion and a molecule's landing in its adsorbed state are assumed to have no barrier. An atom joins or leaves a solid, with no barrier, as a bare adatom. On a flat face a lone one usually lies well above the solid, so the last ligand may leave more easily at a real step or island. A metal atom can also do so with one of the face's O, as at a kink, and in a further run with one halogen. Either can give etching, which may or may not be real. Where DFT's layers of a compound film's own elements, or of Al or Zn, gather into islands, atoms also pass straight between those and the solids, which can speed etching as well as growth, though a step's values are a lone adatom's. Other atoms first have to leave theirs.", "simulation": "Our own mean-field rate equations, with 15 sites a nm² and nothing fitted to measurements, ran from the clean face for up to 100 cycles. Residues can go on building up for thousands, so even a growth that isn't marked as still changing may later fall, or stop. By-products never return, one with a metal, Si or B but no C or H leaves no faster than its vapour pressure in that functional allows (where it isn't also a reactant, and the calculated solids and 100 Pa of O2 can make it up; RPBE's is often many powers of ten above the others', and can give false etching), and the face keeps its structure. In a cycle, residues stay on top and block the face, and a solid that their chemical potentials favour is only noted. The precursor was also run by itself, on the steps that all its cycles on this face share, and once more with its metal's carbides, nitrides, oxides and phosphides free to grow and one atomic layer of the film within reach. Any carbon of its own can also become graphite, with no barrier, in a third such run, and in no other. In those three its own O, and its N except on a nitride, are crowded as its other fragments are. No other solid has a surface of its own, so the model can miss the growth of an oxide that ends a real window. The cycles ended sooner only where they repeated exactly, or were very slow to integrate. Any others are marked as still changing if their deposit varied by over 5% plus 0.005 atoms a nm² in the last 30, unless they swing. A swing's mean can depend on the time steps. Bare foreign adatoms that are under 1e-20 a site name no solid, unless the face also holds islands of them, or bare carbon chains. A gas whose solids weren't calculated is assumed to have another halide's vapour pressure: RhCl3 takes RhI3's. In rev-vdW-DF2 at 300 °C, 37 pairs of one metal's like chlorides, bromides and iodides, of which at least one was under 100 Pa, differed by a mean 0.8 powers of ten (6% of the free energy of vaporisation), and Mo's and Rh's fluorides by up to 4.", "crowding": "A fragment's binding weakens as in DFT's layers of it, or of one with the same two or more atoms other than H, and steeply beyond the densest, which a small cell can make too sharp for a large ligand. Any other, and NH3, is raised by the layer's spreading pressure times its van der Waals footprint, and if it's volatile by at most its binding. Any attraction in DFT's layers is left out, unless single atoms gather into islands. A gas with a calculated vapour pressure counts as volatile above 1e-4 Pa, a sharp switch that can itself start or stop the growth. Only this cycle's own layers lend their curves, so another cycle on this face may crowd the same fragment differently. A molecule that may lie on top of the layer takes almost no room, so one that evaporates slowly can pile up past a layer. A metal complex's saddle is raised as its reactants are, and any other by the mean of its two sides. There are no hydrogen bonds between unlike species, so NH3 and H2O are hindered too much. In 5678 of our rev-vdW-DF2 calculations of a fragment or a saddle in a layer of another, made after this rule was chosen, the mean rise was 0.52 eV, and 0.80 eV by this rule, whose mean error was 0.50 eV (77% of the rises' mean size). 40% of those layers were of O, CO, Cl or F, and 75% on pure metals. A full layer can jam, since a step's products need their whole size in it, which can give a false lack of growth. Growth can be very sensitive to those sizes: making one residue 7% smaller cut one cycle's a hundredfold, and giving fragments that differ only in H their own sizes, in place of one, moved some onsets by over 200 K, in several functionals alike. The model also assumes that H crowds only H, that bare metal atoms crowd only each other, that a co-reactant's own O, N, halogen, Si, B, Al or Zn species crowd only each other (but for O beside a halide or oxide precursor), and that all the rest crowd each other. In DFT's layers those groups do crowd each other. The assumption stands in for a real layer's defects and for reactions on top of it, so the groups' amounts can add up to more than a real face holds. One further run has a single group."}, "checks_against_measurements": ["This model missed our pass mark against published processes (70% of each outcome right, and temperatures within 50 K, better than guessing their median and 75% in order). So did an earlier version, whose cases guided its changes. It ran at its own doses, on flat faces, and is fitted to no case, but wasn't built blind to any. Growth counted, self-limited or not, at any temperature that the paper tried, unless one foreign solid stayed favoured. The figures are rev-vdW-DF2's. Its new cases are too few for a pass. Of 6 processes that grew the metal, it grew it in 3, but all of those are just old cases with one more dose. In 6 that grew an oxide or a nitride, it grew no metal, but nothing else either. For 7 precursors, its temperatures of decomposition were a mean 219 K from the published ones (42% of the absolute temperature; +162 K with its sign), or 120 K (23%; +40 K) if their carbon can become graphite, against 85 K for guessing their median. Many of the published ones are only upper bounds, and one is disputed. On the old cases, which are no test of the changes, it grew the metal in 19 of the 24 that did (RPBE in 4, and rev-vdW-DF2 in 2 if every adsorbate crowds every other), and wrongly in 3 of the 11 that didn't. It was off by 78 K (16%; +58 K) in 18 lowest reported temperatures of growth, against 47 K for guessing, and by 267 K (50%; +255 K) in 8 of decomposition, or 126 K (24%; +37 K) with graphite, against 86 K. Temperatures outside 50 to 650 °C count as those ends, and without graphite 9 of the 15 precursors didn't decompose below 650 °C. Most of the processes that grew the metal burn the ligands of Ru, Rh or Ir, and none confirms the model's growth from a chloride, or of a silicide or an aluminide.", "The model also missed our pass mark on published processes for Co, Cu, Ni, Pt, W and four nitrides, with no silicide or aluminide among them. They were listed beforehand, but the model was then changed after runs on closely related cycles, and a few weren't calculated. In rev-vdW-DF2 it grew the metal in 13 of 15 that did (7 if every adsorbate crowds every other, and 4 in RPBE), though two of those were only a Cu precursor's own decomposition. The count stayed at 13 until more of nitrogen's steps were added, which made it 14, but that came after these results had been seen, so the gain is no test. It grew the metal in just 2 of 12 more that had been set aside as poorer tests. It grew a conducting nitride in 2 of 10 that did, and only from 450 °C. Of 28 that gave an oxide, another nitride or nothing, it wrongly grew the conductor in 11 (4 with that crowding), and nothing in 14. With O₂ or O₃ as the only co-reactant, all 12 processes of Co, Cu, Ni and W really gave oxides, but it gave the metal in 7. It was off by a mean 122 K (23% of the absolute temperature; +89 K with its sign) in 11 lowest reported temperatures of growth, most of all on the nitrides, against 79 K for guessing their median. In 11 temperatures of decomposition, many only bounds and none on Cu or Ni, it was off by 264 K (51%; +264 K), or 135 K (26%; +84 K) with graphite, against 66 K. Those figures count as 650 °C the 2 that didn't grow below that, and the 7 that didn't decompose (1 with graphite).", "Against the tabulated enthalpies of 26 whole reactions of 12 precursors (halides, carbonyls and RuO₄), for each molecule of precursor, the mean absolute error was 1.57 eV (47% of the mean size) in rev-vdW-DF2, 1.59 (47%) in r²SCAN+rVV10, 1.94 (57%) in optB88-vdW and 1.76 (52%) in RPBE. Every one was too far uphill in every method, so the methods' spread doesn't show this error. VASP repeated three of them in all but RPBE, and was a further 0.05 to 0.36 eV uphill (2% to 13% of the error). In rev-vdW-DF2, 93 differences between them of over 0.3 eV (5.1 on average) were 15% off, and 95% had the right sign. So rev-vdW-DF2 missed our pass mark (0.5 eV and 15%). For 3 that burn two precursors' ligands, the mean absolute error was 5.53 eV (8.9% of the mean size) in rev-vdW-DF2, 4.46 (7.1%) in r²SCAN+rVV10, 5.67 (9.1%) in optB88-vdW and 4.88 (7.8%) in RPBE. So rev-vdW-DF2 missed our pass mark (the same).", "Against 15 barriers of small molecules on Ru, Rh, Ir and NiAl, derived from measurements (three are those of functionals that match molecular beams, one of them RPBE), the mean absolute error was 0.41 eV (46% of the mean size) in rev-vdW-DF2, 0.50 (55%) in r²SCAN+rVV10, 0.35 (39%) in optB88-vdW and 0.16 (18%) in RPBE. On average rev-vdW-DF2 put the 7 from the gas 0.56 eV (77%) too low, the 5 splittings on the surface 0.29 eV (31%) too low and the 3 recombinations 0.28 eV (22%) too high. In rev-vdW-DF2, 29 differences between them of over 0.2 eV (0.87 on average) were 58% off, and 86% had the right sign. So rev-vdW-DF2 missed our pass mark (0.2 eV and 25%, with differences under 50% off and 85% right in sign). RPBE met it. Trends between faces are barely tested. No measured case had a halogen, a precursor or a large ligand, or was on Mo or a silicide.", "Against 9 binding energies of H, O and small molecules on Ru, Rh and Ir, derived from measurements, the mean absolute error was 0.33 eV (29% of the mean size) in rev-vdW-DF2, 0.49 (43%) in r²SCAN+rVV10, 0.33 (29%) in optB88-vdW and 0.29 (25%) in RPBE. In rev-vdW-DF2, all of them were too strong. RPBE's error is mostly that of NH₃ and two alkanes, which it binds too weakly or not at all. In rev-vdW-DF2, 7 differences between them of over 0.2 eV (0.61 on average) were 25% off, and 100% had the right sign. So rev-vdW-DF2 missed our pass mark (0.2 eV and 25%, with differences under 50% off and 85% right in sign). Trends between faces are barely tested. No measured case had a halogen, a precursor or a large ligand, or was on Mo or a compound."], "this_network": {"fragments": 44, "steps": {"with a saddle": 63, "with no saddle on their lowest proposed path": 3, "with an estimated top": 2, "dropped, since a fragment of theirs falls apart by itself": 3}, "layers": 11}, "how_steps_are_given": "Each functional's list is the reaction energy and the barrier (electronic, in eV), and log10 of the rate constant per second at 200, 300 and 400 °C. All are for the bare face, and count from reactants that lie apart, so crowding changes them. A rate is the constant times each reactant's coverage, and a landing's is for one site at its dose's pressure. The bonds and the prefactor are rev-vdW-DF2's, and the prefactor goes with the electronic barrier at 300 °C. The lists of fastest steps rank only scissions, chosen transfers and desorption, and not additions or most other reverse steps, which may be faster.", "cycle": {"simulation": "rev-vdW-DF2's at 150 °C", "outcome": "self-limited growth", "its last cycle's balance for each Rh atom, to two figures, without traces but with side reactions, which an endless supply of gas can make huge": "0.5 [RhCl(CO)2]2(g) + 0.5 H2(g) → Rh(s) + 2 CO(g) + HCl(g)", "route": "One closed route along that cycle's net flows, for one unit of Rh. Others run beside it, so its net reaction needn't be the balance.", "net": {"reaction": "1/2 [RhCl(CO)2]2(g) + 1/2 H2(g) → Rh(s) + 2 CO(g) + HCl(g)", "electronic energy, and free energy at 200, 300 and 400 °C with each gas at 1 bar, in eV": {"rev-vdW-DF2": [1.66, 0.2, -0.08, -0.36], "r²SCAN+rVV10": [1.81, 0.35, 0.07, -0.21], "optB88-vdW": [1.69, 0.22, -0.06, -0.33], "RPBE": [1.7, 0.24, -0.04, -0.32]}, "agreement": "The functionals disagree on the sign at 300 °C, where they differ by up to 0.15 eV.", "by_other_methods": {"about": "Enthalpy at 298 K, partly from measurement. The gases and the solid's free atoms are in each method, in Gaussians, with rev-vdW-DF2's vibrations. The atoms condense by their elements' measured enthalpies of sublimation (CRC Handbook, 2000), and a compound forms from its elements in rev-vdW-DF2. It has no spin–orbit coupling, whose lowering of a heavy atom would put deposition further downhill. No rate or simulation uses it. Against the tabulated enthalpies of 12 reductions of gaseous halides and oxides by H₂, the mean absolute error was 0.46 eV (20% of the mean size) in ωB97M-V, 0.55 (23%) in ωB97M(2) and 0.35 (15%) in CCSD(T). So ωB97M-V missed our pass mark (0.5 eV and 15%). On the 26 reactions by which the slabs' methods were checked, the mean absolute error was 0.72 eV (21% of the mean size) in ωB97M-V, 0.85 (25%) in ωB97M(2) and 0.32 (9.4%) in CCSD(T). On the 3 that burn ligands, the mean absolute error was 1.68 eV (2.7% of the mean size) in ωB97M-V, 1.68 (2.7%) in ωB97M(2) and 0.32 (2.1%) in CCSD(T) (on the 1 that gave a value). No scored case had Rh or Ir.", "enthalpy_at_25_°C_eV": {"ωB97M-V": 0.56, "ωB97M(2)": 1.15}}}, "doses": [{"dose": "[RhCl(CO)2]2", "sum": "1/2 [RhCl(CO)2]2(g) → Rh(s) + 2 CO(g) + Cl*", "steps": [{"step": "[RhCl(CO)2]2(g) → 2 RhCl(CO)2*", "times": "1/2", "rev-vdW-DF2": [-5.65, 0.0, 3.6, 3.6, 3.5], "r²SCAN+rVV10": [-6.49, 0.0, 3.6, 3.6, 3.5], "optB88-vdW": [-5.53, 0.0, 3.6, 3.6, 3.5], "RPBE": [-3.07, 0.0, 3.6, 3.5, 2.6]}, {"step": "RhCl(CO)2* → RhCl(CO)* + CO*", "rev-vdW-DF2": [-0.35, 0.05, 12.2, 12.3, 12.4], "r²SCAN+rVV10": [-0.36, 0.04, 12.4, 12.5, 12.5], "optB88-vdW": [-0.35, 0.04, 12.3, 12.4, 12.5], "RPBE": [-0.4, 0.04, 12.4, 12.4, 12.5], "bonds_at_the_saddle": "Rh–C 2.43 Å", "log10_prefactor": 12.8}, {"step": "RhCl(CO)* → RhCl* + CO*", "rev-vdW-DF2": [0.1, 0.39, 8.8, 9.5, 10.0], "r²SCAN+rVV10": [0.17, 0.36, 9.1, 9.8, 10.3], "optB88-vdW": [0.09, 0.39, 8.8, 9.5, 10.1], "RPBE": [-0.09, 0.41, 8.5, 9.3, 9.8], "bonds_at_the_saddle": "Rh–C 2.72 Å", "log10_prefactor": 12.9}, {"step": "RhCl* → Rh* + Cl*", "rev-vdW-DF2": [-0.23, 0.17, 10.5, 10.8, 11.0], "r²SCAN+rVV10": [-0.38, 0.08, 11.5, 11.7, 11.7], "optB88-vdW": [-0.2, 0.17, 10.5, 10.8, 11.0], "RPBE": [0.12, 0.41, 8.0, 8.7, 9.3], "bonds_at_the_saddle": "Rh–Cl 2.54 Å", "log10_prefactor": 12.3}, {"step": "CO* → CO(g)", "times": "2", "rev-vdW-DF2": [2.12, 2.12, -6.1, -2.3, 0.3], "r²SCAN+rVV10": [2.33, 2.33, -8.4, -4.2, -1.3], "optB88-vdW": [2.06, 2.06, -5.5, -1.8, 0.7], "RPBE": [1.66, 1.66, -1.3, 1.7, 3.7], "log10_prefactor": 16.3}, {"step": "Rh* → Rh(s)", "reaction_energy_eV": {"rev-vdW-DF2": -0.83, "r²SCAN+rVV10": -0.84, "optB88-vdW": -0.76, "RPBE": -0.67}}]}, {"dose": "H2", "sum": "1/2 H2(g) + Cl* → HCl(g)", "steps": [{"step": "H2(g) → H2*", "times": "1/2", "rev-vdW-DF2": [-0.05, 0.0, 5.8, 5.7, 5.7], "r²SCAN+rVV10": [-0.08, 0.0, 5.8, 5.7, 5.7], "optB88-vdW": [-0.07, 0.0, 5.8, 5.7, 5.7], "RPBE": [0.05, 0.05, 5.8, 5.7, 5.7]}, {"step": "H2* → 2 H*, with no saddle by assumption", "times": "1/2", "note": "Many starts of H2* fell apart as they relaxed on the learned potential PET-MAD, so the simulation lets it split and rejoin with no saddle, beside any path that has one. DFT didn't test that.", "reaction_energy_eV": {"rev-vdW-DF2": -0.99, "r²SCAN+rVV10": -1.2, "optB88-vdW": -0.89, "RPBE": -0.8}}, {"step": "Cl* + H* → HCl(g)", "note": "No minimum was found for HCl*, whose pieces stand for it.", "rev-vdW-DF2": [2.08, 2.08, -6.7, -2.9, -0.2], "r²SCAN+rVV10": [2.45, 2.45, -10.7, -6.2, -3.0], "optB88-vdW": [2.03, 2.03, -6.2, -2.5, 0.1], "RPBE": [1.33, 1.33, 1.3, 3.7, 5.4], "log10_prefactor": 15.4}]}]}, "competing_reactions": {"fastest_steps_of_each_reactant_and_ligand": {"RhCl(CO)2*": [{"step": "RhCl(CO)2* → RhCl(CO)* + CO*", "values": "as above"}, {"step": "RhCl(CO)2* → Rh(CO)2* + Cl*", "rev-vdW-DF2": [-0.5, 0.09, 11.5, 11.6, 11.7], "r²SCAN+rVV10": [-0.59, 0.06, 11.8, 11.9, 12.0], "optB88-vdW": [-0.47, 0.1, 11.4, 11.5, 11.7], "RPBE": [-0.42, 0.14, 10.9, 11.2, 11.3], "bonds_at_the_saddle": "Rh–Cl 3.14 Å", "log10_prefactor": 12.4}, {"step": "RhCl(CO)2* + H* → Rh(CO)2* + Cl* + H*", "note": "Its top isn't a converged saddle, but is held where a learned potential's was. No minimum was found for HCl*, whose pieces stand for it.", "rev-vdW-DF2": [-0.5, -2.2, 0.7, 2.8], "r²SCAN+rVV10": [-0.59, 1.68, -4.0, -0.8, 1.5], "optB88-vdW": [-0.47, 1.48, -1.9, 1.0, 3.0], "RPBE": [-0.42, 1.41, -1.0, 1.7, 3.6], "log10_prefactor": 14.0}, {"step": "RhCl(CO)2* → RhCl(CO)2(g)", "rev-vdW-DF2": [4.02, 4.02, -24.6, -17.2, -12.1], "r²SCAN+rVV10": [4.56, 4.56, -30.3, -22.0, -16.1], "optB88-vdW": [3.98, 3.98, -24.1, -16.9, -11.8], "RPBE": [2.44, 2.44, -7.8, -3.4, -0.3], "log10_prefactor": 18.1}], "H2*": [{"step": "H2* → 2 H*", "note": "Its lowest proposed path had no saddle. Any further barrier is the height of a pose on that path over the lowest one.", "rev-vdW-DF2": [-0.99, 0.01, 12.6, 12.7, 12.8], "r²SCAN+rVV10": [-1.2, 0.03, 12.4, 12.5, 12.6], "optB88-vdW": [-0.89, 0.01, 12.6, 12.7, 12.8], "RPBE": [-0.8, 0.0, 13.0, 13.1, 13.1], "log10_prefactor": 12.8}, {"step": "H2* → H2(g)", "rev-vdW-DF2": [0.05, 0.05, 11.3, 11.2, 11.2], "r²SCAN+rVV10": [0.08, 0.08, 11.0, 11.0, 11.0], "optB88-vdW": [0.07, 0.07, 11.1, 11.1, 11.1], "RPBE": [-0.05, 0.0, 12.4, 12.1, 11.9], "log10_prefactor": 11.7}], "CO*": [{"step": "CO* → CO(g)", "values": "as above"}, {"step": "CO* → C* + O*", "rev-vdW-DF2": [0.24, 2.0, -8.6, -5.0, -2.5], "r²SCAN+rVV10": [0.05, 2.01, -8.7, -5.1, -2.5], "optB88-vdW": [0.37, 2.13, -10.0, -6.1, -3.4], "RPBE": [0.64, 2.31, -11.9, -7.7, -4.8], "bonds_at_the_saddle": "C–O 1.87 Å", "log10_prefactor": 12.6}]}, "the_precursor_alone": {"about": "One dose and purge of the precursor on the clean face at 400 °C, in rev-vdW-DF2's simulation.", "gases_given_off_less_taken_up_per_nm2": {"CO(g)": 5100, "RhCl(CO)2(g)": -2600, "Cl2(g)": 1300, "[RhCl(CO)2]2(g)": -4.0, "Cl(g)": 0.021}, "left_on_each_nm2": {"Cl*": 6.9}, "doubt": "For its gases to leave at 400 °C, the model's crowding has to weaken their binding: Cl2's by at least 2.6 eV. On a real face they may stay, or react in another way.", "one_of_its_routes": "RhCl(CO)2(g) → Rh(s) + 1/2 Cl2(g) + 2 CO(g)", "steps": [{"step": "RhCl(CO)2(g) → RhCl(CO)2*", "rev-vdW-DF2": [-4.02, 0.0, -1.6, 0.5, 2.0], "r²SCAN+rVV10": [-4.56, 0.0, -2.8, -0.5, 1.1], "optB88-vdW": [-3.98, 0.0, -1.8, 0.4, 1.8], "RPBE": [-2.44, 0.0, 1.5, 3.0, 3.6]}, {"step": "RhCl(CO)2* → RhCl(CO)* + CO*", "values": "as above"}, {"step": "RhCl(CO)* → RhCl* + CO*", "values": "as above"}, {"step": "RhCl* → Rh* + Cl*", "values": "as above"}, {"step": "CO* → CO(g)", "times": "2", "values": "as above"}, {"step": "2 Cl* → Cl2(g)", "times": "1/2", "note": "No minimum was found for Cl2*, whose pieces stand for it.", "rev-vdW-DF2": [4.83, 4.83, -35.2, -26.4, -20.2], "r²SCAN+rVV10": [5.54, 5.54, -42.8, -32.6, -25.5], "optB88-vdW": [4.77, 4.77, -34.6, -25.9, -19.8], "RPBE": [3.73, 3.73, -23.5, -16.7, -12.0], "log10_prefactor": 16.1}, {"step": "Rh* → Rh(s)", "values": "as above"}]}, "by_thermodynamics": {"about": "Each reactant's most favourable overall reaction by itself or with the film, whatever its rate, among the calculated solids and this network's gases, by rev-vdW-DF2's free energy at 300 °C.", "[RhCl(CO)2]2": {"reaction": "[RhCl(CO)2]2(g) → 2 Rh(s) + 2 C(s) + 2 CO2(g) + Cl2(g)", "electronic energy, and free energy at 200, 300 and 400 °C with each gas at 1 bar, in eV": {"rev-vdW-DF2": [-0.03, -0.9, -1.07, -1.24], "r²SCAN+rVV10": [0.23, -0.64, -0.81, -0.98], "optB88-vdW": [0.19, -0.68, -0.85, -1.02], "RPBE": [0.94, 0.07, -0.1, -0.27]}, "agreement": "The functionals agree on the sign at 300 °C, where they differ by up to 0.97 eV, or 137% of its mean size."}, "H2": "none"}, "decomposition_in_the_gas": {"method": "Single points in Gaussian bases in our DFT code, on PBE0-D3(BJ) structures, for the single steps that a search with the learned potential OrbMol-v2 found likeliest. Saddles have transition-state theory's rates, and bonds that break without one a ceiling, from rejoining at every collision. The rates are for 10 Pa of the vapour in 100 Pa of N2, and are forward ones alone, so less is lost where the products rejoin. Surfaces, chains and routes of several steps aren't counted, and can be far faster. Against 5 measured rates of silanes' and aluminium alkyls' eliminations at high pressure, the rates were off by a mean factor of 18.1 in ωB97M-V, 19.8 in PBE0-D3(BJ) and 86.0 in r²SCAN-D4. As free-energy barriers, in ωB97M-V, 8 differences between them of over 0.2 eV (0.68 on average) were 29% off, and 100% had the right sign. So ωB97M-V missed our pass mark (tenfold, with differences under 50% off and 85% right in sign). No transition metal's rate was checked, nor the slowing at low pressure. These rates aren't in the simulation.", "[RhCl(CO)2]2": {"fastest_at_400_°C": "Rh2Cl2(CO)4 → Rh2Cl2(CO)3 + CO", "log10 of a ceiling on the calculated channels' forward rate per second at 200, 300 and 400 °C": {"ωB97M-V": [-3.2, 0.6, 3.3], "PBE0-D3(BJ)": [-6.4, -2.0, 1.1], "r²SCAN-D4": [-8.6, -3.8, -0.5], "ωB97M(2)": [-6.1, -1.8, 1.2]}, "notes_on_the_results": {"doubts": ["The splitting of Rh2Cl2(CO)4 isn't counted as decomposition. In ωB97M-V, under 0.1% of the formula units in 10 Pa are single RhCl(CO)2 at 100 °C, and 0.156% at 400 °C. The total lacks their reactions with each other, and the oligomers' own channels, but for a neutral ligand's loss."]}}, "H2": {"fastest_at_400_°C": "H2 → 2 H", "log10 of a ceiling on the calculated channels' forward rate per second at 200, 300 and 400 °C": {"ωB97M-V": [-39.8, -31.6, -25.8], "PBE0-D3(BJ)": [-38.0, -30.1, -24.5], "r²SCAN-D4": [-39.4, -31.3, -25.6], "ωB97M(2)": [-39.8, -31.6, -25.8], "CCSD(T)": [-40.2, -31.9, -26.1]}}}}, "simulated_growth": {"about": "Simulated every 25 °C. Growth is the metal's atoms a nm² in the last cycle, and counts from 0.15. It's unlimited, as in chemical vapour deposition, if it's over 30 or if a dose of the precursor by itself still deposits over a quarter as much after 200 to 1,900 s of it, on the shared steps, which lack any traps or routes that this cycle's add. That deposit may then still be changing, by tenfold or more. What one reactant deposits otherwise is named at about that share, and etching is a net loss of the metal. Such rates assume an endless supply of gas. Self-limited growth needn't be saturated, since the cycle may clear the residues that stop a reactant by itself. A window is where growth is self-limited, the metal's share of the deposit is within 9 at.% of the film's, the precursor doesn't go on depositing with its residues, and no foreign solid is named. One is named only if it's favoured at the end of every dose (in unlimited growth, of the precursor's), among the elements and the incomplete set of compounds, nearly all binary, that were calculated. The face also has to hold over one atom a nm² of each of its foreign elements, even if only in whole ligands, so a solid may be favoured within a window too. Of several, the one that gains most for each of its atoms is named, though another may be more stable. All four functionals put every checked deposition from a halide, a carbonyl or RuO4 too far uphill, by about half of its enthalpy's mean size, so a lack of growth, or etching, may be false even where they agree.", "doubt": "The precursor's carbon has no sink in the model's main runs, so any that stays shuts the face, and limits the growth by assumption. A lack of deposition by the precursor alone, or a window's upper end, is therefore no sign that it's stable. In the other limit, if its carbon can also become graphite with no barrier, which may be too easy, the precursor alone first goes on depositing at 200 °C in rev-vdW-DF2. Only bare C atoms and chains become graphite, so any other fragments can jam the face, and delay that by over 100 K. RhCl3 (which is assumed to be as volatile as RhI3) leaves as fast as its vapour pressure in the model allows at 475 to 575 °C in rev-vdW-DF2; 550 to 650 °C in r²SCAN+rVV10; 525 to 650 °C in optB88-vdW. That rate is an upper bound, and the pressure can be several powers of ten off, so any etching, onset or end of growth there is unsure.", "rev-vdW-DF2": {"°C": [100, 150, 200, 250, 300, 350, 400], "Rh in a cycle": [3.2, 5.5, 6.7, 13, 82, 530, 2600], "Rh from the precursor alone, with no sink for its carbon": [0, 0.011, 0.39, 7.4, 78, 530, 2600], "Rh from the precursor alone, if its residues can form solids, and its carbon graphite, with no barrier": [0, 0.011, 0.39, 7.4, 78, 530, 2600], "C left in broken ligands by its first dose": [0, 0, 0, 0, 0, 0, 0], "at_50_°C_where_the_cycles_give_no_growth": {"left_on_each_nm2": {"CO*": 10, "H*": 4.9}, "most_limiting_step": "CO* → CO(g), in the dose and purge of [RhCl(CO)2]2. Its barrier on the bare face is 2.12 eV. Made ten times faster both ways, it raises the growth a few cycles later from 0.058 to 0.31, the most of 5 tried that pile up no residue. Over the last 20 of 200 more cycles the mean growth is 0.31 with that haste, and 0.058 without."}}, "r²SCAN+rVV10": {"outcomes": {"50 °C": "no growth of Rh", "75 to 300 °C": "self-limited growth", "325 to 650 °C": "unlimited growth"}, "°C": [100, 150, 200, 250, 300, 350, 400], "Rh in a cycle": [1.3, 7.6, 5.7, 6.2, 8.1, 22, 120], "Rh from the precursor alone, with no sink for its carbon": [0, 0, 0, 0.075, 1.3, 15, 120], "Rh from the precursor alone, if its residues can form solids, and its carbon graphite, with no barrier": [0, 0, 0, 0.075, 1.3, 15, 120], "C left in broken ligands by its first dose": [0, 0, 0, 0, 0, 0, 0], "at_50_°C_where_the_cycles_give_no_growth": {"left_on_each_nm2": {"H*": 14, "CO*": 12}, "most_limiting_step": "CO* → CO(g), in the dose and purge of H2. Its barrier on the bare face is 2.33 eV. Made ten times faster both ways, it raises the growth a few cycles later from 0.021 to 0.13, the most of 5 tried that pile up no residue. Over the last 20 of 200 more cycles the mean growth is 0.13 with that haste, and 0.021 without."}}, "optB88-vdW": {"outcomes": {"50 to 200 °C": "self-limited growth", "225 to 650 °C": "unlimited growth"}, "°C": [100, 150, 200, 250, 300, 350, 400], "Rh in a cycle": [1.5, 2.4, 4.1, 11, 67, 400, 1900], "Rh from the precursor alone, with no sink for its carbon": [0, 0.011, 0.4, 6.8, 63, 400, 1900], "Rh from the precursor alone, if its residues can form solids, and its carbon graphite, with no barrier": [0, 0.011, 0.4, 6.8, 63, 400, 1900], "C left in broken ligands by its first dose": [0, 0, 0, 0, 0, 0, 0]}, "RPBE": {"outcomes": {"50 to 175 °C": "self-limited growth", "200 to 650 °C": "unlimited growth"}, "°C": [100, 150, 200, 250, 300, 350, 400], "Rh in a cycle": [5.2, 7.0, 9.4, 43, 330, 1800, 6300], "Rh from the precursor alone, with no sink for its carbon": [0, 0.097, 2.5, 36, 320, 1800, 6300], "Rh from the precursor alone, if its residues can form solids, and its carbon graphite, with no barrier": [0, 0.097, 2.5, 36, 320, 1800, 6300], "C left in broken ligands by its first dose": [0, 0, 0, 0, 0, 0, 0]}, "rev-vdW-DF2, if every adsorbate crowds every other": {"50 °C": "no growth of Rh", "75 to 225 °C": "self-limited growth", "250 to 650 °C": "unlimited growth"}, "rev-vdW-DF2, if a metal atom can join or leave the film with one halogen, as at a kink": {"50 °C": "no growth of Rh", "75 to 225 °C": "self-limited growth", "250 to 650 °C": "unlimited growth"}}, "one_simulated_cycle": {"about": "Cycle 3 of rev-vdW-DF2's simulation at 150 °C, on each nm². Only the largest amounts are given.", "doses": [{"dose": "[RhCl(CO)2]2", "gases_given_off_less_taken_up": {"CO(g)": 11, "[RhCl(CO)2]2(g)": -2.8, "RhCl(CO)2(g)": -0.023, "HCl(g)": 0.01}, "left_after_its_purge": {"Cl*": 10}}, {"dose": "H2", "gases_given_off_less_taken_up": {"HCl(g)": 5.5, "H2(g)": -2.8}, "left_after_its_purge": {"Cl*": 4.8}}]}, "simulated_window_up_to_400_°C": {"rev-vdW-DF2": "75 to 225 °C", "r²SCAN+rVV10": "75 to 300 °C", "optB88-vdW": "50 to 200 °C", "RPBE": "50 to 175 °C", "agreement": "All have one, and share 75 to 175 °C.", "rev-vdW-DF2, if every adsorbate crowds every other": "75 to 225 °C", "rev-vdW-DF2, if a metal atom can join or leave the film with one halogen, as at a kink": "75 to 225 °C", "what the precursor's own deposition leaves of each window if its carbon can also become graphite with no barrier": {"rev-vdW-DF2": "75 to 225 °C", "r²SCAN+rVV10": "75 to 300 °C", "optB88-vdW": "50 to 200 °C", "RPBE": "50 to 175 °C"}}}